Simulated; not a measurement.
{"material": "amorphous Ta₀.₈Sc₀.₂O₂.₃ on GaN", "family": "amorphous insulators on GaN and silicon carbide", "design": {"channel": "GaN", "host": "Ta", "guest": "Sc", "share": 0.2, "nitrogen": 0}, "what": "one periodic stack of amorphous Ta₀.₈Sc₀.₂O₂.₃ and GaN(0001), with two interfaces", "formula": "Ga120Sc6Ta24H18N120O78", "method": "Quenched from the melt with the learned potential PET-MAD, and partly relaxed in r²SCAN with the channel's inner planes held. The barriers use this stack's line-up, HSE06 edges for the channel, and dielectric-dependent PBE0 edges for the vibrating glass. The channel is two mirrored halves, whose backs are capped with hydrogen and face each other across a gap.", "check_against_measurements": {"summary": "Barriers for holes were compared with 18 photoemission values from three groups, mostly of simple oxides on GaN. A change of insulator within one group's values was 0.63 eV off, against 1.03 eV for predicting no change, but among the metal oxides alone it was hardly better than predicting no change. Barriers for electrons failed the same check (1.6 eV off, no better than no change), and oxynitrides, the interface's own dipole and the other properties are unchecked.", "properties": {"barrier for holes": {"bar": "missed, with an error in a change of 0.63 eV, where 0.5 was allowed and predicting no change gives 1.03", "least_change_taken_as_resolved": "0.65 eV"}}, "failed": {"barrier for electrons": "an error in a change of 1.63 eV, against a bar of 0.50 and 1.60 for predicting no change"}}, "known_limit": "Against 12 measured cases on GaN and SiC, ten of this method's conduction edges were within about 0.8 eV, as often high as low. MgO's was about 3 eV too low, and that of an oxide of Al and Ti 1.5 eV too high. So a change in the barrier for electrons between insulators was no better than predicting none.", "caveats": ["By our own rule, a cell is partly crystallised if its cations' strongest Bragg peak is over half a perfect crystal's. Glassy ones have 0.15 to 0.4 of it, and some lie between.", "The hybrid's gaps of these glasses can miss those of real films by about 2 eV either way. Silica's is 9.9 eV against a measured 8.9 (Afanas'ev and Stesmans, 2000), and MgO's barriers on GaN are 2.3 eV for holes and 0.1 for electrons, against a measured 1.2 and 2.8 (Supardan and colleagues, 2019)."], "against_photoemission": "This very pair wasn't compared. In the check's Ta₂O₅ on GaN, the insulator's conduction edge over the channel's valence edge is 0.78 eV above one group's measured value, and the barrier for holes is 0.44 eV above one group's measured value. This design may miss by another amount.", "quench_ps": 13.8, "partly_crystallised": false, "strongest_bragg_peak_of_the_cations": 0.471, "barriers_ev": {"electrons": 1.714, "holes": 0.847}, "r2scan_gap_at_one_k_point_ev": 2.009, "largest_force_left_ev_angstrom": 0.51, "structure_from_learned_potential": {"lattice_angstrom": [[9.567, 5.524, 0.0], [-9.567, 5.524, 0.0], [0.0, 0.0, 46.861]], "sites_fractional": [["Ga", 0.9978, 0.5013, 0.599], ["Ga", 0.1687, 0.8392, 0.5987], ["Ga", 0.9998, 0.0019, 0.5984], ["Ga", 0.1687, 0.338, 0.598], ["Ga", 0.3367, 0.6699, 0.5979], ["Ga", 0.3366, 0.1692, 0.5983], ["Ga", 0.4994, 0.5002, 0.5973], ["Ga", 0.6683, 0.8382, 0.5978], ["Ga", 0.4986, 0.0003, 0.5985], ["Ga", 0.6684, 0.3395, 0.5988], ["Ga", 0.8377, 0.6716, 0.5986], ["Ga", 0.8365, 0.1683, 0.5986], ["N", 0.1675, 0.6695, 0.5865], ["N", 0.3351, 0.0027, 0.5844], ["N", 0.1685, 0.1693, 0.586], ["N", 0.3351, 0.5039, 0.5839], ["N", 0.5011, 0.8365, 0.5843], ["N", 0.5015, 0.3349, 0.5842], ["N", 0.6682, 0.6695, 0.586], ["N", 0.8349, 0.0019, 0.584], ["N", 0.6674, 0.1697, 0.5868], ["N", 0.8333, 0.5033, 0.5844], ["N", 0.0025, 0.8373, 0.5845], ["N", 0.0011, 0.3367, 0.5851], ["Ga", 0.1666, 0.667, 0.5439], ["Ga", 0.3335, 0.0002, 0.5431], ["Ga", 0.1669, 0.1668, 0.5437], ["Ga", 0.3336, 0.5006, 0.5428], ["Ga", 0.5001, 0.8337, 0.543], ["Ga", 0.5003, 0.3333, 0.543], ["Ga", 0.6672, 0.6671, 0.5436], ["Ga", 0.8337, 0.0002, 0.543], ["Ga", 0.6668, 0.1671, 0.544], ["Ga", 0.8332, 0.5004, 0.5432], ["Ga", 0.0003, 0.8338, 0.5432], ["Ga", 0.0001, 0.3339, 0.5435], ["N", 0.0, 0.5, 0.5297], ["N", 0.1667, 0.8333, 0.5297], ["N", 0.0, 0.0, 0.5297], ["N", 0.1667, 0.3333, 0.5297], ["N", 0.3333, 0.6667, 0.5297], ["N", 0.3333, 0.1667, 0.5297], ["N", 0.5, 0.5, 0.5297], ["N", 0.6667, 0.8333, 0.5297], ["N", 0.5, 0.0, 0.5297], ["N", 0.6667, 0.3333, 0.5297], ["N", 0.8333, 0.6667, 0.5297], ["N", 0.8333, 0.1667, 0.5297], ["Ga", 0.0, 0.5, 0.4879], ["Ga", 0.1667, 0.8333, 0.4879], ["Ga", 0.0, 0.0, 0.4879], ["Ga", 0.1667, 0.3333, 0.4879], ["Ga", 0.3333, 0.6667, 0.4879], ["Ga", 0.3333, 0.1667, 0.4879], ["Ga", 0.5, 0.5, 0.4879], ["Ga", 0.6667, 0.8333, 0.4879], ["Ga", 0.5, 0.0, 0.4879], ["Ga", 0.6667, 0.3333, 0.4879], ["Ga", 0.8333, 0.6667, 0.4879], ["Ga", 0.8333, 0.1667, 0.4879], ["N", 0.1667, 0.6667, 0.4742], ["N", 0.3333, 1.0, 0.4742], ["N", 0.1667, 0.1667, 0.4742], ["N", 0.3333, 0.5, 0.4742], ["N", 0.5, 0.8333, 0.4742], ["N", 0.5, 0.3333, 0.4742], ["N", 0.6667, 0.6667, 0.4742], ["N", 0.8333, 1.0, 0.4742], ["N", 0.6667, 0.1667, 0.4742], ["N", 0.8333, 0.5, 0.4742], ["N", 0.0, 0.8333, 0.4742], ["N", 1.0, 0.3333, 0.4742], ["Ga", 0.1667, 0.6667, 0.4325], ["Ga", 0.3333, 1.0, 0.4325], ["Ga", 0.1667, 0.1667, 0.4325], ["Ga", 0.3333, 0.5, 0.4325], ["Ga", 0.5, 0.8333, 0.4325], ["Ga", 0.5, 0.3333, 0.4325], ["Ga", 0.6667, 0.6667, 0.4325], ["Ga", 0.8333, 1.0, 0.4325], ["Ga", 0.6667, 0.1667, 0.4325], ["Ga", 0.8333, 0.5, 0.4325], ["Ga", 0.0, 0.8333, 0.4325], ["Ga", 1.0, 0.3333, 0.4325], ["N", 0.0, 0.5, 0.4188], ["N", 0.1667, 0.8333, 0.4188], ["N", 0.0, 0.0, 0.4188], ["N", 0.1667, 0.3333, 0.4188], ["N", 0.3333, 0.6667, 0.4188], ["N", 0.3333, 0.1667, 0.4188], ["N", 0.5, 0.5, 0.4188], ["N", 0.6667, 0.8333, 0.4188], ["N", 0.5, 0.0, 0.4188], ["N", 0.6667, 0.3333, 0.4188], ["N", 0.8333, 0.6667, 0.4188], ["N", 0.8333, 0.1667, 0.4188], ["Ga", 0.0, 0.5, 0.3771], ["Ga", 0.1667, 0.8333, 0.3771], ["Ga", 0.0, 0.0, 0.3771], ["Ga", 0.1667, 0.3333, 0.3771], ["Ga", 0.3333, 0.6667, 0.3771], ["Ga", 0.3333, 0.1667, 0.3771], ["Ga", 0.5, 0.5, 0.3771], ["Ga", 0.6667, 0.8333, 0.3771], ["Ga", 0.5, 0.0, 0.3771], ["Ga", 0.6667, 0.3333, 0.3771], ["Ga", 0.8333, 0.6667, 0.3771], ["Ga", 0.8333, 0.1667, 0.3771], ["N", 0.1667, 0.6667, 0.3634], ["N", 0.3333, 1.0, 0.3634], ["N", 0.1667, 0.1667, 0.3634], ["N", 0.3333, 0.5, 0.3634], ["N", 0.5, 0.8333, 0.3634], ["N", 0.5, 0.3333, 0.3634], ["N", 0.6667, 0.6667, 0.3634], ["N", 0.8333, 1.0, 0.3634], ["N", 0.6667, 0.1667, 0.3634], ["N", 0.8333, 0.5, 0.3634], ["N", 0.0, 0.8333, 0.3634], ["N", 1.0, 0.3333, 0.3634], ["H", 0.3333, 1.0, 0.3416], ["H", 0.1667, 0.1667, 0.3416], ["H", 0.3333, 0.5, 0.3416], ["H", 0.5, 0.8333, 0.3416], ["H", 0.6667, 0.6667, 0.3416], ["H", 0.6667, 0.1667, 0.3416], ["H", 0.8333, 0.5, 0.3416], ["H", 0.0, 0.8333, 0.3416], ["H", 1.0, 0.3333, 0.3416], ["Ga", 0.0033, 0.4995, 0.9998], ["Ga", 0.1694, 0.8338, 0.9999], ["Ga", 0.0072, 0.0021, 0.9992], ["Ga", 0.1732, 0.333, 0.9998], ["Ga", 0.3296, 0.6623, 0.9992], ["Ga", 0.3407, 0.1662, 0.0], ["Ga", 0.4996, 0.4966, 0.004], ["Ga", 0.6661, 0.8331, 0.0009], ["Ga", 0.5025, 0.0001, 0.9982], ["Ga", 0.6689, 0.3331, 0.0011], ["Ga", 0.8301, 0.6664, 0.999], ["Ga", 0.8349, 0.168, 0.0005], ["N", 0.1658, 0.6662, 0.0136], ["N", 0.3379, 0.9986, 0.0137], ["N", 0.1726, 0.1675, 0.0137], ["N", 0.3338, 0.5003, 0.0147], ["N", 0.4977, 0.8309, 0.0125], ["N", 0.504, 0.3319, 0.0151], ["N", 0.6666, 0.6685, 0.0146], ["N", 0.8365, 0.9996, 0.0123], ["N", 0.6671, 0.1647, 0.0141], ["N", 0.8373, 0.5031, 0.0129], ["N", 0.9989, 0.8313, 0.0128], ["N", 0.004, 0.3324, 0.0133], ["Ga", 0.1666, 0.6668, 0.0552], ["Ga", 0.3344, 1.0, 0.0551], ["Ga", 0.1677, 0.167, 0.0552], ["Ga", 0.3327, 0.5002, 0.0559], ["Ga", 0.4991, 0.8331, 0.0548], ["Ga", 0.5003, 0.3322, 0.0562], ["Ga", 0.6674, 0.6674, 0.0559], ["Ga", 0.8344, 0.0001, 0.055], ["Ga", 0.6661, 0.1658, 0.0554], ["Ga", 0.8343, 0.501, 0.055], ["Ga", 0.9999, 0.833, 0.0548], ["Ga", 0.0009, 0.3334, 0.0552], ["N", 0.0, 0.5, 0.0691], ["N", 0.1667, 0.8333, 0.0691], ["N", 0.0, 0.0, 0.0691], ["N", 0.1667, 0.3333, 0.0691], ["N", 0.3333, 0.6667, 0.0691], ["N", 0.3333, 0.1667, 0.0691], ["N", 0.5, 0.5, 0.0691], ["N", 0.6667, 0.8333, 0.0691], ["N", 0.5, 0.0, 0.0691], ["N", 0.6667, 0.3333, 0.0691], ["N", 0.8333, 0.6667, 0.0691], ["N", 0.8333, 0.1667, 0.0691], ["Ga", 0.0, 0.5, 0.1108], ["Ga", 0.1667, 0.8333, 0.1108], ["Ga", 0.0, 0.0, 0.1108], ["Ga", 0.1667, 0.3333, 0.1108], ["Ga", 0.3333, 0.6667, 0.1108], ["Ga", 0.3333, 0.1667, 0.1108], ["Ga", 0.5, 0.5, 0.1108], ["Ga", 0.6667, 0.8333, 0.1108], ["Ga", 0.5, 0.0, 0.1108], ["Ga", 0.6667, 0.3333, 0.1108], ["Ga", 0.8333, 0.6667, 0.1108], ["Ga", 0.8333, 0.1667, 0.1108], ["N", 0.1667, 0.6667, 0.1245], ["N", 0.3333, 1.0, 0.1245], ["N", 0.1667, 0.1667, 0.1245], ["N", 0.3333, 0.5, 0.1245], ["N", 0.5, 0.8333, 0.1245], ["N", 0.5, 0.3333, 0.1245], ["N", 0.6667, 0.6667, 0.1245], ["N", 0.8333, 1.0, 0.1245], ["N", 0.6667, 0.1667, 0.1245], ["N", 0.8333, 0.5, 0.1245], ["N", 0.0, 0.8333, 0.1245], ["N", 1.0, 0.3333, 0.1245], ["Ga", 0.1667, 0.6667, 0.1663], ["Ga", 0.3333, 1.0, 0.1663], ["Ga", 0.1667, 0.1667, 0.1663], ["Ga", 0.3333, 0.5, 0.1663], ["Ga", 0.5, 0.8333, 0.1663], ["Ga", 0.5, 0.3333, 0.1663], ["Ga", 0.6667, 0.6667, 0.1663], ["Ga", 0.8333, 1.0, 0.1663], ["Ga", 0.6667, 0.1667, 0.1663], ["Ga", 0.8333, 0.5, 0.1663], ["Ga", 0.0, 0.8333, 0.1663], ["Ga", 1.0, 0.3333, 0.1663], ["N", 0.0, 0.5, 0.1799], ["N", 0.1667, 0.8333, 0.1799], ["N", 0.0, 0.0, 0.1799], ["N", 0.1667, 0.3333, 0.1799], ["N", 0.3333, 0.6667, 0.1799], ["N", 0.3333, 0.1667, 0.1799], ["N", 0.5, 0.5, 0.1799], ["N", 0.6667, 0.8333, 0.1799], ["N", 0.5, 0.0, 0.1799], ["N", 0.6667, 0.3333, 0.1799], ["N", 0.8333, 0.6667, 0.1799], ["N", 0.8333, 0.1667, 0.1799], ["Ga", 0.0, 0.5, 0.2217], ["Ga", 0.1667, 0.8333, 0.2217], ["Ga", 0.0, 0.0, 0.2217], ["Ga", 0.1667, 0.3333, 0.2217], ["Ga", 0.3333, 0.6667, 0.2217], ["Ga", 0.3333, 0.1667, 0.2217], ["Ga", 0.5, 0.5, 0.2217], ["Ga", 0.6667, 0.8333, 0.2217], ["Ga", 0.5, 0.0, 0.2217], ["Ga", 0.6667, 0.3333, 0.2217], ["Ga", 0.8333, 0.6667, 0.2217], ["Ga", 0.8333, 0.1667, 0.2217], ["N", 0.1667, 0.6667, 0.2354], ["N", 0.3333, 1.0, 0.2354], ["N", 0.1667, 0.1667, 0.2354], ["N", 0.3333, 0.5, 0.2354], ["N", 0.5, 0.8333, 0.2354], ["N", 0.5, 0.3333, 0.2354], ["N", 0.6667, 0.6667, 0.2354], ["N", 0.8333, 1.0, 0.2354], ["N", 0.6667, 0.1667, 0.2354], ["N", 0.8333, 0.5, 0.2354], ["N", 0.0, 0.8333, 0.2354], ["N", 1.0, 0.3333, 0.2354], ["H", 0.3333, 1.0, 0.2571], ["H", 0.1667, 0.1667, 0.2571], ["H", 0.3333, 0.5, 0.2571], ["H", 0.5, 0.8333, 0.2571], ["H", 0.6667, 0.6667, 0.2571], ["H", 0.6667, 0.1667, 0.2571], ["H", 0.8333, 0.5, 0.2571], ["H", 0.0, 0.8333, 0.2571], ["H", 1.0, 0.3333, 0.2571], ["O", 0.4297, 0.5475, 0.9204], ["Ta", 0.3396, 0.0105, 0.665], ["O", 0.3955, 0.3734, 0.8755], ["Ta", 0.6825, 0.0071, 0.9357], ["O", 0.1932, 0.3715, 0.6364], ["O", 0.2837, 0.141, 0.9145], ["O", 0.17, 0.8853, 0.8603], ["Ta", 0.3212, 0.5043, 0.6614], ["O", 0.8506, 0.383, 0.69], ["O", 0.6851, 0.1679, 0.9165], ["O", 0.8686, 0.6868, 0.6376], ["O", 0.2485, 0.7104, 0.7476], ["O", 0.7092, 0.7453, 0.7367], ["O", 0.6634, 0.8644, 0.6369], ["Ta", 0.9992, 0.8392, 0.6646], ["O", 0.8952, 0.1534, 0.8574], ["O", 0.2286, 0.5787, 0.9018], ["O", 0.6029, 0.8862, 0.9039], ["Ta", 0.3633, 0.9727, 0.8701], ["O", 0.6637, 0.495, 0.6836], ["O", 0.2005, 0.3464, 0.9603], ["O", 0.5662, 0.3804, 0.9164], ["O", 0.9815, 0.3339, 0.9153], ["Ta", 0.3343, 0.4988, 0.8818], ["O", 0.4898, 0.6489, 0.8607], ["O", 0.0721, 0.077, 0.8791], ["Sc", 0.4084, 0.8863, 0.736], ["O", 0.0036, 0.468, 0.9595], ["O", 0.9734, 0.1667, 0.6891], ["O", 0.3476, 0.9496, 0.9097], ["O", 0.1757, 0.8787, 0.6376], ["O", 0.2004, 0.524, 0.7961], ["O", 0.4181, 0.0334, 0.7602], ["O", 0.1928, 0.3327, 0.9076], ["O", 0.3972, 0.8966, 0.689], ["O", 0.1905, 0.4181, 0.8514], ["O", 0.4646, 0.1815, 0.6844], ["O", 0.6575, 0.4263, 0.8556], ["Sc", 0.5585, 0.5795, 0.7142], ["O", 0.8049, 0.8849, 0.8656], ["O", 0.969, 0.6758, 0.6844], ["O", 0.1857, 0.8569, 0.9613], ["O", 0.0504, 0.0196, 0.9607], ["Sc", 0.4828, 0.1547, 0.9241], ["O", 0.502, 0.4876, 0.9648], ["O", 0.368, 0.6744, 0.6376], ["O", 0.6643, 0.1349, 0.7988], ["O", 0.0312, 0.1952, 0.8095], ["Ta", 0.194, 0.3643, 0.8133], ["Ta", 0.6694, 0.8072, 0.7694], ["O", 0.2838, 0.6242, 0.9613], ["Ta", 0.8562, 0.0302, 0.6647], ["Ta", 0.1631, 0.9807, 0.9376], ["O", 0.3715, 0.1718, 0.6374], ["Ta", 0.4751, 0.4373, 0.779], ["O", 0.6721, 0.9097, 0.8262], ["O", 0.8726, 0.8741, 0.6835], ["O", 0.2819, 0.3762, 0.772], ["O", 0.0311, 0.8655, 0.9104], ["Ta", 0.8787, 0.0156, 0.826], ["O", 0.4744, 0.47, 0.6362], ["O", 0.9805, 0.9845, 0.6379], ["Sc", 0.3579, 0.3318, 0.9331], ["O", 0.3918, 0.4046, 0.686], ["O", 0.5356, 0.0034, 0.9588], ["O", 0.1752, 0.9673, 0.685], ["O", 0.6689, 0.374, 0.6385], ["O", 0.9623, 0.4943, 0.6374], ["O", 0.7799, 0.6635, 0.9608], ["O", 0.4818, 0.1634, 0.8785], ["O", 0.1911, 0.503, 0.6854], ["O", 0.0764, 0.406, 0.739], ["Ta", 0.7169, 0.511, 0.8903], ["O", 0.5614, 0.878, 0.7562], ["O", 0.6518, 0.8255, 0.9586], ["O", 0.4922, 0.6809, 0.6825], ["O", 0.5448, 0.3213, 0.7948], ["O", 0.4656, 0.9664, 0.6382], ["Ta", 0.5067, 0.3503, 0.6638], ["O", 0.3635, 0.1676, 0.9612], ["Ta", 0.611, 0.839, 0.864], ["Ta", 0.2389, 0.5405, 0.7553], ["O", 0.4662, 0.8904, 0.8582], ["O", 0.5393, 0.4361, 0.7434], ["O", 0.9865, 0.9322, 0.8297], ["O", 0.8648, 0.0539, 0.9168], ["O", 0.6903, 0.662, 0.9052], ["Ta", 0.5211, 0.846, 0.6637], ["O", 0.8521, 0.1498, 0.6368], ["O", 0.8349, 0.9489, 0.7855], ["O", 0.5735, 0.6289, 0.79], ["O", 0.8744, 0.6754, 0.8699], ["O", 0.6993, 0.3351, 0.9625], ["Ta", 0.8439, 0.5052, 0.6646], ["O", 0.8419, 0.469, 0.9092], ["O", 0.4106, 0.5884, 0.7381], ["O", 0.8225, 0.1665, 0.961], ["Sc", 0.4638, 0.287, 0.8472], ["Ta", 0.83, 0.338, 0.9366], ["Ta", 0.9936, 0.8678, 0.8699], ["O", 0.4016, 0.0818, 0.8287], ["Ta", 0.1702, 0.4777, 0.9364], ["O", 0.3615, 0.3579, 0.8193], ["Ta", 0.5061, 0.1305, 0.7939], ["Ta", 0.9947, 0.1814, 0.8917], ["O", 0.6782, 0.9762, 0.6843], ["Ta", 0.6221, 0.648, 0.9422], ["Sc", 0.0088, 0.3547, 0.7001]]}, "structure_after_r2scan": {"lattice_angstrom": [[9.567, 5.524, 0.0], [-9.567, 5.524, 0.0], [0.0, 0.0, 46.861]], "sites_fractional": [["Ga", 0.9962, 0.4983, 0.5993], ["Ga", 0.1671, 0.8363, 0.5987], ["Ga", 0.9983, 0.9988, 0.5986], ["Ga", 0.1669, 0.3348, 0.5981], ["Ga", 0.3352, 0.6665, 0.5982], ["Ga", 0.3352, 0.1659, 0.5982], ["Ga", 0.4977, 0.497, 0.5976], ["Ga", 0.6669, 0.835, 0.598], ["Ga", 0.4972, 0.9968, 0.5988], ["Ga", 0.6672, 0.3366, 0.5987], ["Ga", 0.8362, 0.6686, 0.5987], ["Ga", 0.835, 0.1652, 0.599], ["N", 0.1663, 0.6667, 0.5866], ["N", 0.3342, 0.9998, 0.5845], ["N", 0.1672, 0.1664, 0.586], ["N", 0.3338, 0.501, 0.584], ["N", 0.4998, 0.8334, 0.5845], ["N", 0.5002, 0.3322, 0.5843], ["N", 0.6667, 0.6664, 0.5861], ["N", 0.8335, 0.999, 0.5842], ["N", 0.666, 0.1667, 0.5869], ["N", 0.8323, 0.5009, 0.5845], ["N", 0.0012, 0.8346, 0.5845], ["N", 0.9993, 0.3338, 0.5852], ["Ga", 0.1664, 0.6666, 0.544], ["Ga", 0.3335, 0.9999, 0.5432], ["Ga", 0.1667, 0.1665, 0.5437], ["Ga", 0.3335, 0.5003, 0.5429], ["Ga", 0.5, 0.8335, 0.5431], ["Ga", 0.5002, 0.3331, 0.5431], ["Ga", 0.667, 0.6668, 0.5437], ["Ga", 0.8336, 0.9999, 0.5431], ["Ga", 0.6666, 0.1667, 0.5441], ["Ga", 0.8332, 0.5003, 0.5433], ["Ga", 0.0002, 0.8336, 0.5433], ["Ga", 0.9998, 0.3335, 0.5436], ["N", 0.0, 0.5, 0.5297], ["N", 0.1667, 0.8333, 0.5297], ["N", 0.0, 0.0, 0.5297], ["N", 0.1667, 0.3333, 0.5297], ["N", 0.3333, 0.6667, 0.5297], ["N", 0.3333, 0.1667, 0.5297], ["N", 0.5, 0.5, 0.5297], ["N", 0.6667, 0.8333, 0.5297], ["N", 0.5, 0.0, 0.5297], ["N", 0.6667, 0.3333, 0.5297], ["N", 0.8333, 0.6667, 0.5297], ["N", 0.8333, 0.1667, 0.5297], ["Ga", 0.0, 0.5, 0.4879], ["Ga", 0.1667, 0.8333, 0.4879], ["Ga", 0.0, 0.0, 0.4879], ["Ga", 0.1667, 0.3333, 0.4879], ["Ga", 0.3333, 0.6667, 0.4879], ["Ga", 0.3333, 0.1667, 0.4879], ["Ga", 0.5, 0.5, 0.4879], ["Ga", 0.6667, 0.8333, 0.4879], ["Ga", 0.5, 0.0, 0.4879], ["Ga", 0.6667, 0.3333, 0.4879], ["Ga", 0.8333, 0.6667, 0.4879], ["Ga", 0.8333, 0.1667, 0.4879], ["N", 0.1667, 0.6667, 0.4742], ["N", 0.3333, 1.0, 0.4742], ["N", 0.1667, 0.1667, 0.4742], ["N", 0.3333, 0.5, 0.4742], ["N", 0.5, 0.8333, 0.4742], ["N", 0.5, 0.3333, 0.4742], ["N", 0.6667, 0.6667, 0.4742], ["N", 0.8333, 1.0, 0.4742], ["N", 0.6667, 0.1667, 0.4742], ["N", 0.8333, 0.5, 0.4742], ["N", 0.0, 0.8333, 0.4742], ["N", 1.0, 0.3333, 0.4742], ["Ga", 0.1667, 0.6667, 0.4325], ["Ga", 0.3333, 1.0, 0.4325], ["Ga", 0.1667, 0.1667, 0.4325], ["Ga", 0.3333, 0.5, 0.4325], ["Ga", 0.5, 0.8333, 0.4325], ["Ga", 0.5, 0.3333, 0.4325], ["Ga", 0.6667, 0.6667, 0.4325], ["Ga", 0.8333, 1.0, 0.4325], ["Ga", 0.6667, 0.1667, 0.4325], ["Ga", 0.8333, 0.5, 0.4325], ["Ga", 0.0, 0.8333, 0.4325], ["Ga", 1.0, 0.3333, 0.4325], ["N", 0.0, 0.5, 0.4188], ["N", 0.1667, 0.8333, 0.4188], ["N", 0.0, 0.0, 0.4188], ["N", 0.1667, 0.3333, 0.4188], ["N", 0.3333, 0.6667, 0.4188], ["N", 0.3333, 0.1667, 0.4188], ["N", 0.5, 0.5, 0.4188], ["N", 0.6667, 0.8333, 0.4188], ["N", 0.5, 0.0, 0.4188], ["N", 0.6667, 0.3333, 0.4188], ["N", 0.8333, 0.6667, 0.4188], ["N", 0.8333, 0.1667, 0.4188], ["Ga", 0.0, 0.5, 0.3771], ["Ga", 0.1667, 0.8333, 0.3771], ["Ga", 0.0, 0.0, 0.3771], ["Ga", 0.1667, 0.3333, 0.3771], ["Ga", 0.3333, 0.6667, 0.3771], ["Ga", 0.3333, 0.1667, 0.3771], ["Ga", 0.5, 0.5, 0.3771], ["Ga", 0.6667, 0.8333, 0.3771], ["Ga", 0.5, 0.0, 0.3771], ["Ga", 0.6667, 0.3333, 0.3771], ["Ga", 0.8333, 0.6667, 0.3771], ["Ga", 0.8333, 0.1667, 0.3771], ["N", 0.1667, 0.6667, 0.3634], ["N", 0.3333, 1.0, 0.3634], ["N", 0.1667, 0.1667, 0.3634], ["N", 0.3333, 0.5, 0.3634], ["N", 0.5, 0.8333, 0.3634], ["N", 0.5, 0.3333, 0.3634], ["N", 0.6667, 0.6667, 0.3634], ["N", 0.8333, 1.0, 0.3634], ["N", 0.6667, 0.1667, 0.3634], ["N", 0.8333, 0.5, 0.3634], ["N", 0.0, 0.8333, 0.3634], ["N", 1.0, 0.3333, 0.3634], ["H", 0.3333, 1.0, 0.3416], ["H", 0.1667, 0.1667, 0.3416], ["H", 0.3333, 0.5, 0.3416], ["H", 0.5, 0.8333, 0.3416], ["H", 0.6667, 0.6667, 0.3416], ["H", 0.6667, 0.1667, 0.3416], ["H", 0.8333, 0.5, 0.3416], ["H", 0.0, 0.8333, 0.3416], ["H", 1.0, 0.3333, 0.3416], ["Ga", 0.9997, 0.4996, 0.9983], ["Ga", 0.1641, 0.8332, 0.9997], ["Ga", 0.0016, 0.9983, 0.9979], ["Ga", 0.1695, 0.3324, 0.9998], ["Ga", 0.328, 0.6633, 0.9995], ["Ga", 0.3428, 0.1685, 0.0002], ["Ga", 0.4984, 0.4973, 0.0049], ["Ga", 0.664, 0.8336, 0.0014], ["Ga", 0.4978, 0.9998, 0.9987], ["Ga", 0.6646, 0.3332, 0.0002], ["Ga", 0.8284, 0.6663, 0.9998], ["Ga", 0.8309, 0.168, 0.001], ["N", 0.1631, 0.666, 0.0131], ["N", 0.3326, 0.997, 0.0135], ["N", 0.1696, 0.1649, 0.0124], ["N", 0.331, 0.4998, 0.0147], ["N", 0.4957, 0.8316, 0.0129], ["N", 0.5043, 0.335, 0.0162], ["N", 0.665, 0.6695, 0.015], ["N", 0.8347, 0.0003, 0.0125], ["N", 0.663, 0.1651, 0.014], ["N", 0.8358, 0.5031, 0.013], ["N", 0.9962, 0.8316, 0.0133], ["N", 0.0013, 0.3334, 0.0129], ["Ga", 0.1657, 0.6665, 0.0548], ["Ga", 0.3336, 0.9995, 0.055], ["Ga", 0.1672, 0.1663, 0.0546], ["Ga", 0.3322, 0.5002, 0.0559], ["Ga", 0.4988, 0.8332, 0.055], ["Ga", 0.5009, 0.3328, 0.0566], ["Ga", 0.6674, 0.6676, 0.0562], ["Ga", 0.8344, 0.0002, 0.0549], ["Ga", 0.6654, 0.1663, 0.0553], ["Ga", 0.8341, 0.5008, 0.0548], ["Ga", 0.9995, 0.8332, 0.0548], ["Ga", 0.0005, 0.334, 0.0549], ["N", 0.0, 0.5, 0.0691], ["N", 0.1667, 0.8333, 0.0691], ["N", 0.0, 0.0, 0.0691], ["N", 0.1667, 0.3333, 0.0691], ["N", 0.3333, 0.6667, 0.0691], ["N", 0.3333, 0.1667, 0.0691], ["N", 0.5, 0.5, 0.0691], ["N", 0.6667, 0.8333, 0.0691], ["N", 0.5, 0.0, 0.0691], ["N", 0.6667, 0.3333, 0.0691], ["N", 0.8333, 0.6667, 0.0691], ["N", 0.8333, 0.1667, 0.0691], ["Ga", 0.0, 0.5, 0.1108], ["Ga", 0.1667, 0.8333, 0.1108], ["Ga", 0.0, 0.0, 0.1108], ["Ga", 0.1667, 0.3333, 0.1108], ["Ga", 0.3333, 0.6667, 0.1108], ["Ga", 0.3333, 0.1667, 0.1108], ["Ga", 0.5, 0.5, 0.1108], ["Ga", 0.6667, 0.8333, 0.1108], ["Ga", 0.5, 0.0, 0.1108], ["Ga", 0.6667, 0.3333, 0.1108], ["Ga", 0.8333, 0.6667, 0.1108], ["Ga", 0.8333, 0.1667, 0.1108], ["N", 0.1667, 0.6667, 0.1245], ["N", 0.3333, 1.0, 0.1245], ["N", 0.1667, 0.1667, 0.1245], ["N", 0.3333, 0.5, 0.1245], ["N", 0.5, 0.8333, 0.1245], ["N", 0.5, 0.3333, 0.1245], ["N", 0.6667, 0.6667, 0.1245], ["N", 0.8333, 1.0, 0.1245], ["N", 0.6667, 0.1667, 0.1245], ["N", 0.8333, 0.5, 0.1245], ["N", 0.0, 0.8333, 0.1245], ["N", 1.0, 0.3333, 0.1245], ["Ga", 0.1667, 0.6667, 0.1663], ["Ga", 0.3333, 1.0, 0.1663], ["Ga", 0.1667, 0.1667, 0.1663], ["Ga", 0.3333, 0.5, 0.1663], ["Ga", 0.5, 0.8333, 0.1663], ["Ga", 0.5, 0.3333, 0.1663], ["Ga", 0.6667, 0.6667, 0.1663], ["Ga", 0.8333, 1.0, 0.1663], ["Ga", 0.6667, 0.1667, 0.1663], ["Ga", 0.8333, 0.5, 0.1663], ["Ga", 0.0, 0.8333, 0.1663], ["Ga", 1.0, 0.3333, 0.1663], ["N", 0.0, 0.5, 0.1799], ["N", 0.1667, 0.8333, 0.1799], ["N", 0.0, 0.0, 0.1799], ["N", 0.1667, 0.3333, 0.1799], ["N", 0.3333, 0.6667, 0.1799], ["N", 0.3333, 0.1667, 0.1799], ["N", 0.5, 0.5, 0.1799], ["N", 0.6667, 0.8333, 0.1799], ["N", 0.5, 0.0, 0.1799], ["N", 0.6667, 0.3333, 0.1799], ["N", 0.8333, 0.6667, 0.1799], ["N", 0.8333, 0.1667, 0.1799], ["Ga", 0.0, 0.5, 0.2217], ["Ga", 0.1667, 0.8333, 0.2217], ["Ga", 0.0, 0.0, 0.2217], ["Ga", 0.1667, 0.3333, 0.2217], ["Ga", 0.3333, 0.6667, 0.2217], ["Ga", 0.3333, 0.1667, 0.2217], ["Ga", 0.5, 0.5, 0.2217], ["Ga", 0.6667, 0.8333, 0.2217], ["Ga", 0.5, 0.0, 0.2217], ["Ga", 0.6667, 0.3333, 0.2217], ["Ga", 0.8333, 0.6667, 0.2217], ["Ga", 0.8333, 0.1667, 0.2217], ["N", 0.1667, 0.6667, 0.2354], ["N", 0.3333, 1.0, 0.2354], ["N", 0.1667, 0.1667, 0.2354], ["N", 0.3333, 0.5, 0.2354], ["N", 0.5, 0.8333, 0.2354], ["N", 0.5, 0.3333, 0.2354], ["N", 0.6667, 0.6667, 0.2354], ["N", 0.8333, 1.0, 0.2354], ["N", 0.6667, 0.1667, 0.2354], ["N", 0.8333, 0.5, 0.2354], ["N", 0.0, 0.8333, 0.2354], ["N", 1.0, 0.3333, 0.2354], ["H", 0.3333, 1.0, 0.2571], ["H", 0.1667, 0.1667, 0.2571], ["H", 0.3333, 0.5, 0.2571], ["H", 0.5, 0.8333, 0.2571], ["H", 0.6667, 0.6667, 0.2571], ["H", 0.6667, 0.1667, 0.2571], ["H", 0.8333, 0.5, 0.2571], ["H", 0.0, 0.8333, 0.2571], ["H", 1.0, 0.3333, 0.2571], ["O", 0.4089, 0.5276, 0.9214], ["Ta", 0.3366, 0.0026, 0.6649], ["O", 0.4538, 0.4114, 0.8717], ["Ta", 0.6717, 0.005, 0.9373], ["O", 0.1866, 0.364, 0.6366], ["O", 0.2565, 0.1167, 0.9271], ["O", 0.1132, 0.8312, 0.8586], ["Ta", 0.3157, 0.495, 0.6616], ["O", 0.8448, 0.3766, 0.6896], ["O", 0.6699, 0.1603, 0.9175], ["O", 0.8649, 0.6805, 0.6377], ["O", 0.2271, 0.6852, 0.7467], ["O", 0.6921, 0.7198, 0.7378], ["O", 0.6595, 0.8543, 0.6372], ["Ta", 0.9972, 0.833, 0.6647], ["O", 0.9229, 0.1457, 0.8616], ["O", 0.2218, 0.5616, 0.9], ["O", 0.5793, 0.874, 0.9066], ["Ta", 0.304, 0.9359, 0.8691], ["O", 0.6576, 0.4845, 0.6838], ["O", 0.1967, 0.3424, 0.9602], ["O", 0.5354, 0.3365, 0.9165], ["O", 0.9858, 0.3191, 0.9179], ["Ta", 0.3342, 0.4858, 0.8813], ["O", 0.467, 0.6494, 0.86], ["O", 0.046, 0.0186, 0.8917], ["Sc", 0.3864, 0.8622, 0.7353], ["O", 0.0084, 0.472, 0.9579], ["O", 0.9687, 0.1574, 0.689], ["O", 0.2773, 0.9126, 0.9088], ["O", 0.1726, 0.8726, 0.6376], ["O", 0.1831, 0.5026, 0.796], ["O", 0.3856, 0.0058, 0.7586], ["O", 0.2007, 0.3078, 0.9038], ["O", 0.3898, 0.8837, 0.6885], ["O", 0.1936, 0.4, 0.8506], ["O", 0.462, 0.1728, 0.6843], ["O", 0.6424, 0.3502, 0.8563], ["Sc", 0.544, 0.5561, 0.715], ["O", 0.7721, 0.8582, 0.8659], ["O", 0.966, 0.6694, 0.6845], ["O", 0.1594, 0.8461, 0.9609], ["O", 0.0118, 0.9829, 0.9588], ["Sc", 0.4461, 0.1204, 0.9273], ["O", 0.5024, 0.4918, 0.9657], ["O", 0.3637, 0.6661, 0.6378], ["O", 0.643, 0.1098, 0.7928], ["O", 0.9958, 0.1769, 0.8088], ["Ta", 0.1695, 0.3376, 0.8128], ["Ta", 0.6315, 0.7654, 0.7699], ["O", 0.2891, 0.6288, 0.9611], ["Ta", 0.8509, 0.0213, 0.6647], ["Ta", 0.1072, 0.9307, 0.9328], ["O", 0.3683, 0.1647, 0.6373], ["Ta", 0.4446, 0.4009, 0.7783], ["O", 0.6628, 0.9609, 0.8361], ["O", 0.8703, 0.8677, 0.6836], ["O", 0.2528, 0.3471, 0.7716], ["O", 0.9699, 0.7819, 0.9093], ["Ta", 0.8568, 0.0057, 0.8291], ["O", 0.4697, 0.4637, 0.6364], ["O", 0.9775, 0.9785, 0.638], ["Sc", 0.3584, 0.3227, 0.9376], ["O", 0.3841, 0.3917, 0.6857], ["O", 0.5149, 0.9966, 0.959], ["O", 0.1731, 0.9591, 0.6853], ["O", 0.6654, 0.3686, 0.6383], ["O", 0.9595, 0.4884, 0.6376], ["O", 0.7794, 0.6685, 0.9617], ["O", 0.3995, 0.1271, 0.8786], ["O", 0.1872, 0.4914, 0.6865], ["O", 0.0581, 0.3837, 0.7392], ["Ta", 0.6649, 0.4614, 0.8874], ["O", 0.5295, 0.8453, 0.7579], ["O", 0.6454, 0.8258, 0.9598], ["O", 0.4844, 0.6697, 0.6834], ["O", 0.5193, 0.29, 0.7946], ["O", 0.4633, 0.9589, 0.6383], ["Ta", 0.5022, 0.3409, 0.6634], ["O", 0.4227, 0.2063, 0.9651], ["Ta", 0.5825, 0.8382, 0.8672], ["Ta", 0.2203, 0.5184, 0.7555], ["O", 0.4195, 0.8621, 0.8627], ["O", 0.5122, 0.4023, 0.7429], ["O", 0.9753, 0.9359, 0.8347], ["O", 0.8437, 0.0387, 0.9188], ["O", 0.6689, 0.6304, 0.9068], ["Ta", 0.5163, 0.8351, 0.664], ["O", 0.8461, 0.1424, 0.6371], ["O", 0.7773, 0.8926, 0.793], ["O", 0.541, 0.589, 0.791], ["O", 0.8079, 0.6298, 0.8638], ["O", 0.7223, 0.3531, 0.963], ["Ta", 0.8401, 0.5001, 0.6644], ["O", 0.8133, 0.4499, 0.9069], ["O", 0.3991, 0.5674, 0.7404], ["O", 0.8094, 0.1597, 0.9618], ["Sc", 0.4456, 0.2539, 0.8449], ["Ta", 0.8277, 0.336, 0.9348], ["Ta", 0.9369, 0.8148, 0.8706], ["O", 0.3811, 0.0446, 0.8274], ["Ta", 0.1787, 0.482, 0.9366], ["O", 0.3259, 0.3093, 0.8179], ["Ta", 0.4817, 0.0994, 0.7919], ["Ta", 0.0004, 0.1603, 0.897], ["O", 0.6732, 0.9659, 0.6846], ["Ta", 0.6228, 0.6491, 0.9433], ["Sc", 0.9997, 0.3436, 0.6997]]}, "definitions": "The barrier for holes is the channel's valence edge less the insulator's, and that for electrons is the insulator's conduction edge less the channel's. By our own rule, the glass's valence edge passes over one filled level for every 20 anions, which in oxides usually puts it 0.2 to 0.7 eV under the highest, and with nitrogen can put it further. Its conduction edge passes over up to as many empty levels that are spread over fewer than ten atoms.", "run_times": ["r²SCAN and HSE06 on the channel's crystal (4 atoms): 11 s on 16 vCPUs (Intel Xeon).", "melt, quench and vibrations of the glass with PET-MAD, 6 runs (99 atoms): 1,970 to 3,091 s each on 4 vCPUs (AMD EPYC).", "r²SCAN relaxation of the glass in the DFT code, 6 runs (99 atoms): 125 to 1,124 s each on 16 vCPUs (AMD EPYC, Intel Xeon).", "levels of the glass in the DFT code, once with HSE06 and twice with dielectric-dependent PBE0, 6 runs (99 atoms): 198 to 1,037 s each on 16 vCPUs (AMD EPYC, Intel Xeon).", "melt and quench of the insulator on the channel with PET-MAD, 10 runs (276 atoms): 581 to 1,950 s each on 16 vCPUs (AMD EPYC, Intel Xeon).", "r²SCAN relaxation of the stack in the DFT code, 10 runs (366 atoms): 359 to 1,039 s each on 16 vCPUs (AMD EPYC, Intel Xeon)."]}